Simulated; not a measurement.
{"formula": "LaRhF6", "space_group": "R-3", "property": "refractive index and optical absorption", "method": {"name": "r²SCAN by independent particles, moved to HSE06's gap, without excitons, local fields, phonons or spin–orbit coupling", "program": "dft", "known_error": "In our tests on 54 crystals with direct gaps over 1.2 eV, it missed the refractive index measured below the gap by 3% on average, while Abbe numbers were about a quarter too high, and absorption near the edge was often only half the measured."}, "notes": ["r²SCAN misplaces the f levels of La, so the transitions from or to them are unreliable.", "If this gap lies between the filled and the empty d levels of Rh, excitations within that shell can absorb light far below it.", "The onsets share the error of HSE06's gap. In our tests on 13 compounds of Ru, Rh or Os without moments, to which it gave under 2.3 eV, HSE06's gap was always wider than the measured one, by 0.35 eV on average.", "Coordinates of k are in the reciprocal axes of the conventional cell.", "The remaining notes are on the crystal's structure and ground state.", "In our tests on compounds of Rh, Ir, Pd, Pt or Au with oxygen or a halogen, the gap in r²SCAN was typically 30 to 50% narrower than HSE06's, which may itself be too wide."], "caution": "Some of these results are doubtful; see the notes after them.", "structure": {"cell": {"a": 5.312, "c": 15.216}, "sites": [["La", "3a", 0, 0, 0], ["Rh", "3b", 0, 0, 0.5], ["F", "18f", 0.0406, 0.3617, 0.2439]], "relaxed_in": "r²SCAN", "starting_structure": "a calculated one, made by putting other elements into a structure from the Materials Project or the Crystallography Open Database and relaxing it with the learned potential PET-OMat"}, "values": {"refractive_index_at_long_wavelengths": 1.6, "electronic_permittivity": 2.55, "refractive_index_at_589_nm": 1.61, "refractive_index_at_589_nm_by_polarisation": {"across c": 1.6, "along c": 1.63}, "birefringence_at_long_wavelengths": 0.021, "birefringence_at_589_nm": 0.022, "abbe_number": 54, "onset_of_direct_absorption_at_1_per_μm_eV": 4.6, "onset_above_band_gap_eV": 0.11, "onset_of_direct_absorption_at_10_per_μm_eV": 6.52, "direct_absorption_at_589_nm_per_μm": 0, "efficiency_of_an_ideal_solar_cell_0.5_μm_thick_by_direct_absorption_percent": 0.0}, "ground_state": {"method": "r²SCAN", "program": "dft", "energy_above_hull_meV_per_atom": 91, "magnetic_order": "none"}, "notes_on_the_results": {"notes": ["Every transition is moved up by 1.88 eV, which makes the least direct gap 4.54 eV, as in HSE06. The band gap in HSE06 is 4.50 eV, and without phonons nothing is absorbed between the two.", "The transition across r²SCAN's least direct gap, at the zone-boundary point k = (0, 0.5, 1), is forbidden or nearly so: its Kane energy 2|p|²/m is under 0.01 eV. No transition at that point up to 3.0 eV higher has a mean Kane energy of 1 eV.", "The polarisations' onsets lie close together: their spread, from where one reaches 1 per μm to where all do, is 0.01 eV.", "Up to 12 eV, the mean ε₂, smoothed, has 5 peaks, of which the lowest in energy and the most prominent are 0.25 at 4.8 eV, 4.1 at 8.2 eV, 5.7 at 9.2 eV and 2.1 at 11.7 eV.", "Spin–orbit coupling, which is left out, narrows the least direct gap by 0.09 eV, and may move the onsets by as much."]}, "run_times": {"this_property": ["HSE06 single point with band energies (8 atoms, 81 k-points, bands at 5 k-points): 13 s on 16 vCPUs (AMD EPYC).", "r²SCAN single point with independent-particle optics, 2 runs (8 atoms, 162 k-points): 9 s (1 k-point for the optics, 31 empty bands) and 8.8 min (44 empty bands) on 4 vCPUs (AMD EPYC).", "Together these used 39 vCPU-minutes."]}}